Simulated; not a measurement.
{"formula": "KPaOS2", "space_group": "P4/mmm", "property": "Bader charges", "method": {"name": "r²SCAN, with Bader's analysis of the density", "program": "our DFT code", "known_error": "In our tests on over 100 crystals, our DFT code's and VASP's mean charges of an element differed by 0.01 e in the median, and by about 0.3 e at most, in perchlorates, where our DFT code's match a calculation with all the electrons."}, "notes": ["A Bader charge is not an oxidation state: in a salt it's usually smaller, and in an alloy it also counts how the atoms share the space.", "Our own script averages the atoms' charges, and gives any maximum of the density on a bond between two like atoms of a non-metal or metalloid to those atoms.", "The values leave out spin–orbit coupling.", "The remaining notes are on the crystal's structure and ground state.", "Few compounds of Pa have been made, so a missing competing phase is likelier than usual.", "The gap in r²SCAN is typically 20 to 30% too narrow, by our tests.", "With spin–orbit coupling a gap in r²SCAN is usually too narrow, so it needn't be nearer the real one than the gap without."], "structure": {"cell": {"a": 5.352, "c": 4.194}, "sites": [["K", "1a", 0, 0, 0], ["Pa", "1d", 0.5, 0.5, 0.5], ["O", "1c", 0.5, 0.5, 0], ["S", "2e", 0, 0.5, 0.5]], "relaxed_in": "r²SCAN", "starting_structure": "a calculated one from the Alexandria database"}, "values": {"mean_charges_e": {"K": 0.84, "Pa": 2.64, "O": -1.17, "S": -1.15}, "mean_basin_volumes_Å3": {"K": 21.2, "Pa": 17.8, "O": 16.4, "S": 32.4}}, "ground_state": {"method": "r²SCAN", "program": "our DFT code", "energy_above_hull_meV_per_atom": 0, "magnetic_order": "none"}, "run_times": {"this_property": ["Our DFT code, r²SCAN single point with Bader charges (5 atoms, 300 k-points): 12 s on 4 vCPUs (Intel Xeon)."]}}